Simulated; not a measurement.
{"formula": "MgSn3Se4", "space_group": "R-3m", "property": "phonon spectrum", "method": {"name": "harmonic phonons by finite displacements in r²SCAN+rVV10", "program": "The DFT code for the forces and phonopy 4.13 for the interpolation, with our own scripts for the force constants and sums", "known_error": "In our tests on crystals that r²SCAN makes metals without moments, the entropy at 298 K was typically 2% from the measured one and at worst 13% too low (13 crystals), the highest optical frequency at Γ, without any longitudinal shift, typically 4% and at worst 14% (14), and the zone's boundary wasn't tested."}, "notes": ["The force constants are from frozen waves at 4 distinct wavevectors, on a superlattice that is at least 8 Å across. The softest waves were calculated again with more k-points.", "The electrons are smeared by 0.15 eV, which weakens any anomaly that comes from the Fermi surface.", "On a superlattice under 10 Å across the displacements may be off by 5% or more, since it has few of the long waves on which they rest.", "The sums over the modes are given whether or not the crystal survives to each temperature, and leave out anharmonicity, thermal expansion and the electrons' part.", "The k-points can move a metal's low modes far: in our tests a denser mesh raised one by half in one metal, and made a large imaginary one real in another.", "An instability that the Fermi surface causes between the calculated wavevectors could be missed, as could a weak one to a uniform strain.", "The Debye temperature is that of a Debye spectrum with the same mean frequency, and can lie far from the usual one, which rests on the sound waves.", "The dispersion's lines are in the reciprocal axes of the conventional cell, and run from Γ up to the wave that doubles the primitive cell. A point with * is interpolated, which is least sure for the lowest branches, and can make a real mode imaginary. On a superlattice under 10 Å across, a low mode with * can be off by half or more, as one was in our test of HfVGe.", "Wavevectors q are in the reciprocal axes of the conventional cell.", "The values leave out spin–orbit coupling."], "caution": "Some of these results are doubtful; see the notes after them.", "structure": {"cell": {"a": 4.149, "c": 40.916}, "sites": [["Mg", "3a", 0, 0, 0], ["Sn", "3b", 0, 0, 0.5], ["Sn", "6c", 0, 0, 0.2528], ["Se", "6c", 0, 0, 0.1234], ["Se", "6c", 0, 0, 0.369]], "relaxed_in": "r²SCAN+rVV10", "starting_structure": "a calculated one from the Alexandria database"}, "values": {"has_imaginary_modes": false, "highest_frequency_cm-1": 256, "optical_frequencies_at_gamma_cm-1": [34, 34, 46, 46, 53, 63, 63, 86, 86, 86, 97, 98, 98, 127, 127, 149, 155, 168, 168, 172, 234], "frequencies_at_zone_boundary_cm-1": {"q = (0, 0, 3/2)": [23, 23, 35, 35, 44, 48, 48, 50, 66, 66, 66, 66, 113, 113, 121, 121, 122, 128, 162, 164, 166, 169, 169, 256], "q = (1/2, 0, 1/2)": [30, 41, 56, 58, 59, 59, 70, 70, 78, 80, 89, 100, 103, 107, 109, 120, 122, 132, 136, 140, 148, 162, 166, 216], "q = (0, 1/2, 1)": [42, 47, 56, 56, 63, 66, 69, 69, 72, 74, 75, 86, 104, 106, 111, 126, 128, 130, 136, 145, 148, 162, 166, 216]}, "dispersion_cm-1": {"(ζ, 0, 0)": {"ζ = 0": [0, 0, 0, 34, 34, 46, 46, 53, 63, 63, 86, 86, 86, 97, 98, 98, 127, 127, 149, 155, 168, 168, 172, 234], "ζ = 3/8*": [46, 50, 54, 55, 63, 64, 70, 71, 79, 89, 91, 97, 101, 102, 116, 117, 120, 123, 134, 137, 142, 165, 168, 209], "ζ = 3/4*": [48, 49, 51, 52, 58, 66, 71, 76, 82, 89, 97, 100, 103, 106, 111, 112, 118, 126, 129, 138, 152, 166, 185, 214], "ζ = 9/8*": [31, 35, 41, 47, 51, 57, 61, 65, 66, 72, 75, 84, 107, 107, 113, 119, 120, 127, 139, 156, 165, 168, 174, 241], "ζ = 3/2": [42, 47, 56, 56, 63, 66, 69, 69, 72, 74, 75, 86, 104, 106, 111, 126, 128, 130, 136, 145, 148, 162, 166, 216]}, "(ζ, ζ, 0)": {"ζ = 0": [0, 0, 0, 34, 34, 46, 46, 53, 63, 63, 86, 86, 86, 97, 98, 98, 127, 127, 149, 155, 168, 168, 172, 234], "ζ = 1/6*": [38, 49, 54, 59, 66, 67, 72, 82, 93, 95, 98, 100, 104, 106, 106, 112, 115, 117, 117, 128, 146, 167, 188, 190], "ζ = 1/4*": [48, 58, 60, 64, 68, 72, 78, 81, 87, 93, 99, 105, 106, 110, 111, 114, 117, 120, 123, 124, 137, 159, 180, 194], "ζ = 1/3*": [48, 48, 50, 74, 77, 81, 82, 91, 94, 95, 98, 100, 103, 108, 116, 116, 116, 116, 125, 128, 129, 160, 186, 186], "ζ = 1/2": [42, 47, 56, 56, 63, 66, 69, 69, 72, 74, 75, 86, 104, 106, 111, 126, 128, 130, 136, 145, 148, 162, 166, 216]}, "(0, 0, ζ)": {"ζ = 0": [0, 0, 0, 34, 34, 46, 46, 53, 63, 63, 86, 86, 86, 97, 98, 98, 127, 127, 149, 155, 168, 168, 172, 234], "ζ = 3/8*": [8, 8, 14, 34, 34, 46, 46, 63, 63, 69, 81, 82, 82, 101, 101, 105, 126, 126, 144, 159, 168, 168, 172, 238], "ζ = 3/4*": [16, 16, 26, 34, 34, 47, 47, 63, 63, 66, 76, 76, 104, 106, 106, 119, 125, 125, 139, 162, 169, 169, 173, 246], "ζ = 9/8*": [21, 21, 34, 34, 37, 48, 48, 56, 64, 64, 70, 70, 111, 111, 117, 122, 122, 129, 148, 164, 169, 169, 171, 254], "ζ = 3/2": [23, 23, 35, 35, 44, 48, 48, 50, 66, 66, 66, 66, 113, 113, 121, 121, 122, 128, 162, 164, 166, 169, 169, 256]}}, "density_of_states": {"bin_width_cm-1": 20, "percent_of_modes": [0, 2, 14, 18, 15, 20, 14, 4, 7, 3, 2, 0, 0]}, "mean_frequency_cm-1": 103, "mean_frequency_by_element_cm-1": {"Mg": 173, "Sn": 77, "Se": 106}, "debye_temperature_of_the_mean_frequency_K": 198, "widest_gap_cm-1": 0, "zero_point_energy_meV_per_atom": 19.2, "vibrational_free_energy_meV_per_atom": {"50 K": 18, "100 K": 11, "200 K": -18, "298 K": -59, "600 K": -229, "1000 K": -515}, "vibrational_entropy_J_per_K_mol_atoms": {"50 K": 7.7, "100 K": 19.6, "200 K": 35.2, "298 K": 44.8, "600 K": 62.0, "1000 K": 74.7}, "isochoric_heat_capacity_J_per_K_mol_atoms": {"50 K": 13.2, "100 K": 20.5, "200 K": 23.7, "298 K": 24.4, "600 K": 24.8, "1000 K": 24.9}, "isochoric_specific_heat_at_298_K_J_per_g_K": 0.28, "mean_on_site_force_constant_N_per_m": {"Mg": 45, "Sn": 48, "Se": 56}, "rms_displacement_along_one_axis_at_298_K_Å": {"Mg": 0.122, "Sn": 0.124, "Se": 0.106}, "rms_displacement_along_one_axis_at_0_K_Å": {"Mg": 0.066, "Sn": 0.046, "Se": 0.047}, "rms_displacement_by_axis_at_298_K_Å": {"Mg": {"c": 0.125, "perpendicular to c": 0.12}, "Sn": {"c": 0.13, "perpendicular to c": 0.122}, "Se": {"c": 0.113, "perpendicular to c": 0.103}}}, "ground_state": {"method": "r²SCAN+rVV10", "program": "dft", "energy_above_hull_meV_per_atom": 73, "magnetic_order": "none"}, "notes_on_the_results": {"notes": ["The zone's boundary is listed only where a wave doubles the cell. The softest mode there has 92% of its kinetic energy on Sn, and moves the atoms mostly perpendicular to c. Sn moves furthest.", "The spectrum has no gap wider than 6 cm⁻¹.", "It's calculated as a metal, without LO–TO splitting, so if the real crystal has a gap, the top of each band of modes may be too low.", "The remaining notes are on the crystal's structure and ground state.", "The ground state's bands, in r²SCAN+rVV10, touch or overlap only slightly, and that functional can close a real gap."]}, "run_times": {"this_property": ["r²SCAN+rVV10 single point, 38 runs: from 10 s (8 atoms, 784 k-points) to 2.1 min (16 atoms, 1,024 k-points) on 16 vCPUs (AMD EPYC), summing to 33 min.", "phonopy, phonon spectrum and thermal properties from given force constants (8 atoms): 2 s on 4 vCPUs (AMD EPYC).", "phonopy, phonon density of states from given force constants (8 atoms): 2 s on 4 vCPUs (AMD EPYC).", "phonopy, phonon dispersion from given force constants (8 atoms): 2 s on 4 vCPUs (AMD EPYC).", "Together these used 8.7 vCPU-hours."]}}